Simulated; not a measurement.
{"formula": "EuCu4As2", "space_group": "R-3m", "property": "orbital make-up of the electronic states", "method": {"name": "r²SCAN, with Löwdin's projections of the states", "program": "our DFT code", "known_error": "In our tests on 61 crystals, our DFT code and VASP agreed within 0.05 eV on a centre and 1 point on a share nine times in ten, but another choice of orbitals often changes a share by 10 to 60% of itself, and typically moves a centre by 0.1 eV, or by 0.3 for an early metal's d and 0.7 for a metal's p."}, "notes": ["Our DFT code projects the states on free atoms' orbitals, made orthogonal by Löwdin's method, and our own script averages over energy, so counts and shares are approximate.", "A shell's centre is the mean energy of the middle 80% of its filled states, over all its element's atoms, and its marks are the means around their 10% and 90% points. Its count includes its share of the bonds, so a formally empty shell has one too.", "Energies are from the Fermi level, and states are counted down to −12 eV, or −17 for Eu 5d, As 4s and As 4p. A shell may have gaps between its marks, so its centre is a mean and needn't be a level. Weight in a distant band can pull a mark far out, and the centre too.", "Densities of states are of both spins, and are converged to about 5%, except beside narrow peaks and in dips. Those at the Fermi level are averaged over about 0.1 eV, so beside a steep edge they take in its tail.", "The rest of the states lies in shells that aren't named, such as most elements' outer s, or in no orbital, as between the atoms. Most metals' empty p shells aren't projected on, so their neighbours' counts and shares take in part of that weight.", "The d shell of Eu is wide enough to take in part of the neighbours' states, so its weight in the filled states and at the Fermi level can be too high.", "These states are calculated without spin–orbit coupling, which would split Eu 4f.", "The remaining notes are on the crystal's structure and ground state.", "r²SCAN puts Eu's filled 4f levels too high, which narrows the gap of a compound of divalent Eu or closes it, and its volume can be 5% too small. It also binds trivalent Eu too weakly, by about 0.6 eV for each Eu atom beyond its usual error, in our test against measurement.", "A non-collinear magnetic order, of which none was calculated, may be lower.", "r²SCAN can choose the wrong magnetic order in a metal."], "values": {"filled_shells": {"Eu 5d": {"electrons_per_atom": 1.9, "centre_eV": null, "lower_mark_eV": null, "upper_mark_eV": -0.5}, "Eu 4f": {"electrons_per_atom": 6.8, "centre_eV": -0.35, "lower_mark_eV": -0.5, "upper_mark_eV": -0.2}, "Cu 3d": {"electrons_per_atom": 9.8, "centre_eV": -3.21, "lower_mark_eV": -4.6, "upper_mark_eV": -2.0}, "As 4s": {"electrons_per_atom": 1.5, "centre_eV": -11.76, "lower_mark_eV": -12.6, "upper_mark_eV": -6.6}, "As 4p": {"electrons_per_atom": 4.0, "centre_eV": -3.87, "lower_mark_eV": -6.4, "upper_mark_eV": -1.0}}, "states_at_the_fermi_level_per_eV_per_atom": 0.33, "mean_states_per_eV_per_atom_in_ranges_from_the_fermi_level": {"−1.5 to 0 eV": 1.02, "−0.3 to 0 eV": 1.06, "0 to 0.3 eV": 0.24, "0 to 1.5 eV": 0.18}, "shares_at_the_fermi_level_percent": {"Eu 4f": 38, "As 4p": 18, "Eu 5d": 16, "Cu 3d": 11, "As 4s": 1, "the rest": 16}, "states_at_the_fermi_level_per_eV_per_atom_of_its_element": {"Eu 5d": 0.37, "Eu 4f": 0.9, "Cu 3d": 0.066, "As 4s": 0.014, "As 4p": 0.21}}, "structure": {"cell": {"a": 4.131, "c": 23.011}, "sites": [["Eu", "3a", 0, 0, 0], ["Cu", "6c", 0, 0, 0.1459], ["Cu", "6c", 0, 0, 0.4402], ["As", "6c", 0, 0, 0.2513]], "relaxed_in": "r²SCAN", "starting_structure": "a measured one from the Crystallography Open Database"}, "ground_state": {"method": "r²SCAN", "program": "our DFT code", "energy_above_hull_meV_per_atom": 24, "magnetic_order": "ferromagnetic"}, "notes_on_the_results": {"notes": ["Part of Eu 5d lies far down, among the s bands, which pull its lower mark down to −11.4 eV, and can pull its centre too, which comes out at −3.82 eV, so neither is given as a value.", "Within 1.5 eV of the Fermi level the density of states, per eV and atom and averaged over about 0.1 eV, is highest (3.89) at −0.35 eV. It stays above half of that from −0.47 to −0.23 eV. Within 1.5 eV of the Fermi level it is lowest (0.16) at +1.35 eV."]}, "run_times": {"this_property": ["Our DFT code, r²SCAN single point with density of states (7 atoms, 10×10×10 k-mesh, 19×19×19 k-mesh for the density of states, spin-polarised): 81 s on 16 vCPUs (AMD EPYC)."]}}